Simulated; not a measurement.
{"fragment": "OH", "formula": "HO", "covered_by": "O*, 13 in the cell, or 13.4 a nm²", "face": "CsCl-type RuSi(110)", "about": "Part of a network of reactions for the thermal atomic layer deposition of RuSi on itself. The slab was cut from the crystal at rev-vdW-DF2's lattice (a = 2.931 Å), and is 6.3 Å thick, with its lowest 50% of atoms held and Ru and Si outermost. In rev-vdW-DF2 it had the lowest surface energy of 8 endings of 5 low-index faces that aren't polar, each in its smallest cell, at chemical potentials midway between those of the film's equilibria with its two neighbouring solids. In rev-vdW-DF2's tests of this slab with Cl, CO and an adatom, a finer k-mesh than the energies' moved an energy of adsorption by up to 0.03 eV (1.5%), a wider cell (where the site was the same) by 0.02 eV (1.1%), and more held layers by 0.04 eV (2.2%), where the percentages are of those energies' mean size. The film is taken to be this form of the crystal, though it may grow in another, or be amorphous.", "method": "Plane-wave PAW DFT in our DFT code. rev-vdW-DF2 made the structures and vibrations, from starts that learned potentials proposed, and r²SCAN+rVV10, optB88-vdW and RPBE are single points on those structures. optB88-vdW is close kin to rev-vdW-DF2, so their agreement shows little. RPBE has no dispersion, so it binds large fragments too weakly, to the slab and to each other. A star marks what is adsorbed. Energies are electronic, with no zero-point energy unless they say so. PET-MAD ran with D3 dispersion. The slab is Ru32Si32, with its lowest 32 atoms held, in a cell of 0.97 nm² by 22.5 Å, with a dipole correction. Its k-mesh is 2×2 shifted for structures and 3×3 for energies, which are extrapolated from a Gaussian smearing of 0.2 eV. Each energy had a search for lower electronic states. rev-vdW-DF2's also tested for a magnet, and the other methods have spin only where it found one. In a bond or a structure the slab's atoms are marked (s) and the layer's (l), and z is from the slab's highest atom under the layer alone. Atoms count as bonded within 1.22 times the sum of their covalent radii plus 0.1 Å, and hollows of different stacking aren't told apart. Wavenumbers are with the slab held still, so by the reduced mass the stretch of a bond to one of its atoms is too low, by up to about half where that atom is much the lighter. The layer is held still too, so the stretch of a heavy atom's bond to one of its light atoms can be several times too low. The layer's copies are spectators, and whatever the equation names is added to them. Every structure has that same count, which stay whole on the slab but are arranged anew, and its energy is taken against the layer alone, as its own search arranged it, which needn't be the lowest way. What is added can squeeze the spectators into the rest of a small cell, which can cost more than on a wide face at this coverage. Only a metal atom that is added, bare or in a complex, may bond to spectators, and not if one of its ligands is their like. Any other bond to one counts as another species, and so as another step. Whether such a layer would form, or last at a process's temperature, isn't tested here.", "the_layer_alone_in_rev-vdW-DF2": {"copies_by_their_bonds": {"O to 2 Ru and 1 Si": 5, "O to 2 Si": 5, "O to 1 Ru and 2 Si": 2, "O to 1 Ru and 1 Si": 1}, "copies_under_a_slab_atom": 1, "it_rebuilds_the_face": "It moves atoms of the slab by up to about 1.5 Å."}, "known_errors": ["Against 9 binding energies of H, O and small molecules on Ru, Rh and Ir, derived from measurements, the mean absolute error was 0.33 eV (29% of the mean size) in rev-vdW-DF2, 0.49 (43%) in r²SCAN+rVV10, 0.33 (29%) in optB88-vdW and 0.29 (25%) in RPBE. In rev-vdW-DF2, all of them were too strong. RPBE's error is mostly that of NH₃ and two alkanes, which it binds too weakly or not at all. In rev-vdW-DF2, 7 differences between them of over 0.2 eV (0.61 on average) were 25% off, and 100% had the right sign. So rev-vdW-DF2 missed our pass mark (0.2 eV and 25%, with differences under 50% off and 85% right in sign). Trends between faces are barely tested. No measured case had a halogen, a precursor or a large ligand, or was on Mo or a compound.", "That check is of clean faces. Among spectators only two values were checked, water's binding among O on Ru and CO's barrier to burning among O on Rh (with 0.44 of a layer, against the measured 0.5), and the mean absolute error was 0.18 eV (20% of the mean size) in rev-vdW-DF2, 0.33 (37%) in r²SCAN+rVV10, 0.18 (21%) in optB88-vdW and 0.27 (30%) in RPBE. These are too few for a pass.", "A lower arrangement may exist. A fragment that is no step's reactant has seldom had such a start.", "Of 161 random states and tops on covered faces, a search twice as long from another seed found one lower by over 0.1 eV for 29 (18%), by 1.12 eV at most, and only a higher one for 25. It found one for 1 of the 2 that had none.", "In 14 random cases with no spin in the narrower cells, VASP's r²SCAN+rVV10 gave the saddles' heights over their two ends within 0.008 eV of this program's on average (1.0% of their mean size), and 0.04 eV at worst."], "search": "The learned potential PET-MAD relaxed 128 starts, and then 64 changes to the lowest. Some were set aside, as one of the slab's atoms left its site (5 starts); it bonded to a spectator (3 starts); two spectators came within bonding distance (2 starts). Another learned potential relaxed the lowest again. DFT relaxed 4 of the proposed structures.", "reaction": "H2O(g) → OH* + 0.5 H2(g)", "its_energy_eV": {"covered": {"rev-vdW-DF2": -0.78, "r²SCAN+rVV10": -0.85, "optB88-vdW": -1.05, "RPBE": -0.39, "range": "0.66 eV, 86% of their mean size (0.27 eV without RPBE)", "signs": "agree"}, "clean": {"rev-vdW-DF2": -0.4, "r²SCAN+rVV10": -0.41, "optB88-vdW": -0.59, "RPBE": -0.14}}, "rise_from_the_clean_face_eV": {"rev-vdW-DF2": -0.37, "r²SCAN+rVV10": -0.44, "optB88-vdW": -0.46, "RPBE": -0.25, "range": "0.21 eV, 55% of their mean size (0.09 eV without RPBE)", "signs": "agree"}, "in_rev-vdW-DF2": {"bonded": "O to 1 Si", "bonded_on_the_clean_face": "O to 1 Si", "bonds_to_the_slab_Å": {"O1–Si(s)": [1.65]}, "own_bonds_Å": {"O1–H2": 0.97}, "bader_charge_e": -0.77, "bader_charges_e": {"O1": -1.35, "H2": 0.58}, "work_function_eV": {"the_layer_alone": 5.44, "with_it": 5.24}, "to_the_nearest_spectators_Å": ["O1–O(l) 2.60", "O1–O(l) 3.36", "O1–O(l) 3.43"], "structure_Å": "O1 0.00 0.00 1.29; H2 0.26 0.63 1.99; Si(s) 0.30 0.44 -0.27; O(l) 1.19 1.90 -0.04; O(l) -1.78 2.33 -0.35; O(l) 2.90 -0.95 -0.27"}, "notes_on_the_results": {"doubts": ["OH*, with the layer, moves an atom of the slab by about 2.11 Å, so it doesn't simply lie on the face as that was cut."]}, "run_times": ["a search for a fragment's layers with the learned potential PET-MAD (84 atoms): 2,364 s on 16 vCPUs (AMD EPYC).", "anneals by molecular dynamics, and relaxations with a learned potential, and not DFT (77 atoms): 100 s on one shared H100.", "relaxations with a learned potential, and not DFT, 2 runs (77 to 79 atoms): 2 s each on one shared H100.", "rev-vdW-DF2 relaxation of a slab in our DFT code, 9 runs (77 to 79 atoms): 63 to 207 s each on 16 vCPUs (AMD EPYC, Intel Xeon).", "rev-vdW-DF2 single point on a slab in our DFT code, with a search for lower electronic states, 5 runs (77 to 79 atoms): 16 to 274 s each on 16 vCPUs (AMD EPYC).", "a search for a fragment's poses with the learned potential PET-MAD (66 atoms): 79 s on 16 vCPUs (AMD EPYC).", "a search for a fragment's poses among spectators with the learned potential PET-MAD (79 atoms): 500 s on 16 vCPUs (AMD EPYC).", "r²SCAN+rVV10 single point on a slab in our DFT code, with a search for lower electronic states, 3 runs (77 to 79 atoms): 74 to 161 s each on 16 vCPUs (AMD EPYC).", "optB88-vdW single point on a slab in our DFT code, with a search for lower electronic states, 3 runs (77 to 79 atoms): 30 to 42 s each on 16 vCPUs (AMD EPYC).", "RPBE single point on a slab in our DFT code, with a search for lower electronic states, 3 runs (77 to 79 atoms): 32 to 46 s each on 16 vCPUs (AMD EPYC, Intel Xeon).", "rev-vdW-DF2 force constants of an adsorbate by finite differences in our DFT code (79 atoms): 110 s on 16 vCPUs (AMD EPYC)."]}